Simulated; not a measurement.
{"formula": "In3AlAs4", "space_group": "P-43m", "property": "a dopant's or impurity's charge states, levels and formation energy", "of": {"defect": "Ag on Al's site"}, "series": ["Guests on Al's site in In3AlAs4 (P-43m)", "Ag on Al's site in different crystals"], "results": {"r²SCAN+rVV10": {"method": {"name": "r²SCAN+rVV10 supercell at one k-point, searched from several starting structures in PBEsol, corrected for its size, and set against HSE06's band edges, with the energies of the states that are stable or nearly so from a larger supercell of 96 atoms at four k-points", "program": "VASP 6.6.1 for the supercells and the alignment of the band edges, and our DFT code for the host's permittivities, gap in HSE06 and competing phases, with our own scripts for the search, the relaxations and the size correction", "known_error": "As it's run here, against 33 measured levels of 4d and 5d metals on a site (21 in Si or Ge), this method was 0.18 eV off on average, or 14% of the gap (35% at worst), and mostly too high, where guessing mid-gap is 26% off. Any that it didn't find in the gap (5) count as at its edge. That passed our mark. The tests of the method as it's run here weren't blind: the calculation, and our rules for which values count, were refined after results on those cases had been seen, though nothing was fitted to them. Formation energies were checked only for 8 interstitial 3d metals in Si, and were 0.43 eV (16%) from measured ones on average, and mostly too low.", "formation_energies": "They are VASP's, all raised by 0.02 eV, which is our DFT code's difference from it on single points at a charge of −1, each with its own elements. That is because VASP's PAW files here are lighter."}, "values": {"host_band_gap_in_HSE06_eV": 1.04, "stable_charges": null, "transition_levels": [{"charges": "0/-1", "above_valence_band_eV": null, "below_conduction_band_eV": null}, {"charges": "-1/-2", "above_valence_band_eV": 0.72, "below_conduction_band_eV": 0.32}], "formation_energy_with_fermi_level_at_valence_band_top_eV": {"+2": 2.33, "+1": 1.91, "0": null, "-1": 2.13, "-2": 2.85}, "formation_energy_with_fermi_level_in_mid_gap_eV": null, "growth_for_these_energies": {"favours_the_defect": "most", "chemical_potentials_from_elements_at_0_K_eV": {"Ag": 0.0, "Al": -1.22}, "in_equilibrium_with": ["the phases into which the crystal would decompose, in its place", "elemental Ag", "elemental As", "solid AlAs from the Materials Project"]}, "unpaired_electrons": {"0": null, "-1": 1, "-2": 0}}, "bader_charges": {"method": "Bader's partition of r²SCAN+rVV10's density in our DFT code, on VASP's structures and spins, in units of e. They are usually much smaller than formal charges.", "by_the_cell's_charge": {"0": {"guest": 0.13, "atom_that_it_replaces": 2.08, "nearest_neighbours": [{"element": "As", "count": 4, "mean_charge": -0.67, "in_the_perfect_crystal": -1.15}]}, "−1": {"guest": 0.11, "atom_that_it_replaces": 2.08, "nearest_neighbours": [{"element": "As", "count": 4, "mean_charge": -0.72, "in_the_perfect_crystal": -1.15}]}, "−2": {"guest": 0.08, "atom_that_it_replaces": 2.08, "nearest_neighbours": [{"element": "As", "count": 4, "mean_charge": -0.76, "in_the_perfect_crystal": -1.15}]}}}, "second_code": {"method": "Our DFT code repeated the stable states in r²SCAN+rVV10 as single points on VASP's structures and spins, with its own PAW files and its own energies of the elements. It then searched each for a lower electronic state, with the spin free and the atoms held. The structures, the band edges, any change in a larger supercell and any hydrogen-like estimate are taken from the first calculation, so those aren't checked.", "levels_above_valence_band": {"(−1/−2)": {"VASP_eV": 0.72, "dft_eV": 0.71, "difference_as_percent_of_the_gap": -0.5}}, "search_by_charge": {"0": "It found no state more than 0.05 eV lower.", "−1": "It found no state more than 0.05 eV lower.", "−2": "It found no state more than 0.05 eV lower."}}, "g0w0": {"method": "Our DFT code ran G₀W₀ from r²SCAN, without spin–orbit coupling, on the host's own cell, with a k-mesh of 3×3×3, and on the defect's closed shells, with the supercell's 48 sites and one k-point. A closed shell's quasiparticle gives the level with the atoms held, and our own code corrects that for the cell's size, taking its charge as a point. VASP's energy of the relaxation that follows is added where an electron leaves, and subtracted where one arrives. A level that takes several electrons at once is the mean of its steps. These levels weren't converged in the cell's size or checked against measurements, and a d or f level can depend strongly on the functional from which G₀W₀ starts.", "host's_gap_eV": 1.07, "levels": {"(−1/−2)": {"r²SCAN+rVV10's_level_as_percent_of_HSE06's_gap": 69, "G₀W₀'s_level_above_its_valence_band_eV": 0.7, "as_percent_of_its_gap": 65, "steps": [{"from_charge": -2, "to_charge": -1, "G₀W₀'s_level_with_the_atoms_held_eV": 0.44, "r²SCAN+rVV10's_relaxation_energy_eV": 0.12, "change_in_a_larger_supercell_eV": 0.14}]}}}}, "HSE06": {"method": {"name": "HSE06 supercell at one k-point, with the atoms relaxed from where r²SCAN+rVV10 left them after a search in PBEsol, and corrected for its size, with r²SCAN+rVV10's changes of energy in a larger supercell of 96 atoms at four k-points", "program": "Our DFT code, after the semilocal runs in VASP 6.6.1, with our own scripts for the search, the relaxations and the size correction", "known_error": "As it's run here, against 33 measured levels of 4d and 5d metals on a site (21 in Si or Ge), this method was 0.12 eV off on average, or 10% of the gap (32% at worst), and mostly too high, where guessing mid-gap is 26% off. Any that it didn't find in the gap (6) count as at its edge. That passed our mark. The tests of the method as it's run here weren't blind: the calculation, and our rules for which values count, were refined after results on those cases had been seen, though nothing was fitted to them."}, "values": {"host_band_gap_eV": 1.04, "stable_charges": null, "transition_levels": [{"charges": "0/-1", "above_valence_band_eV": null, "below_conduction_band_eV": null}, {"charges": "-1/-2", "above_valence_band_eV": 0.64, "below_conduction_band_eV": 0.4}], "capture_of_a_carrier": {"check_of_the_relaxation_energy": {"method": "r²SCAN+rVV10 in VASP, on its own structures, corrected for each cell's size", "in_the_first_supercell_at_one_k_point_eV": 0.11, "in_96_atoms_with_four_k_points_eV": 0.05, "note": "With those four the defect's level is a partly filled band, which can hide a real Jahn–Teller distortion, so that cell's value may itself be too low."}, "doubt": "In r²SCAN+rVV10 a larger supercell with four k-points makes the relaxation energy 55% lower. With those four the defect's level is a partly filled band, which can hide a real Jahn–Teller distortion, so that cell's value may itself be too low. Neither cell's value is known to be right. This capture's own is the first cell's, so it and the distance, Huang–Rhys factor, barrier and emission that go with it can't be trusted. The zero-phonon line doesn't depend on it.", "charge_before": -2, "captures": "hole", "zero_phonon_line_eV": 0.64, "relaxation_energy_eV": 0.11, "mean_phonon_energy_meV": 17, "huang_rhys_factor": null, "classical_barrier_to_nonradiative_capture_eV": null, "emission_peak_if_radiative_eV": null, "emission_width_at_300_K_eV": null}}}, "DD-RSH-CAM": {"method": {"name": "DD-RSH-CAM supercell at one k-point, with the atoms relaxed from where r²SCAN+rVV10 left them after a search in PBEsol, and corrected for its size, with r²SCAN+rVV10's changes of energy in a larger supercell of 96 atoms at four k-points", "program": "Our DFT code, after the semilocal runs in VASP 6.6.1, with our own scripts for the search, the relaxations and the size correction", "known_error": "As it's run here, against 31 measured levels of 4d and 5d metals on a site (21 in Si or Ge), this method was 0.17 eV off on average, or 13% of the gap (32% at worst), and mostly too high, where guessing mid-gap is 25% off. Any that it didn't find in the gap (6) count as at its edge. That passed our mark. It gave no value for 2 more. The tests of the method as it's run here weren't blind: the calculation, and our rules for which values count, were refined after results on those cases had been seen, though nothing was fitted to them."}, "values": {"host_band_gap_eV": 1.15, "stable_charges": null, "transition_levels": [{"charges": "0/-1", "above_valence_band_eV": null, "below_conduction_band_eV": null}, {"charges": "-1/-2", "above_valence_band_eV": 0.66, "below_conduction_band_eV": 0.49}], "capture_of_a_carrier": {"check_of_the_relaxation_energy": {"method": "r²SCAN+rVV10 in VASP, on its own structures, corrected for each cell's size", "in_the_first_supercell_at_one_k_point_eV": 0.11, "in_96_atoms_with_four_k_points_eV": 0.05, "note": "With those four the defect's level is a partly filled band, which can hide a real Jahn–Teller distortion, so that cell's value may itself be too low."}, "doubt": "In r²SCAN+rVV10 a larger supercell with four k-points makes the relaxation energy 55% lower. With those four the defect's level is a partly filled band, which can hide a real Jahn–Teller distortion, so that cell's value may itself be too low. Neither cell's value is known to be right. This capture's own is the first cell's, so it and the distance, Huang–Rhys factor, barrier and emission that go with it can't be trusted. The zero-phonon line doesn't depend on it.", "charge_before": -2, "captures": "hole", "zero_phonon_line_eV": 0.66, "relaxation_energy_eV": 0.11, "mean_phonon_energy_meV": 16, "huang_rhys_factor": null, "classical_barrier_to_nonradiative_capture_eV": null, "emission_peak_if_radiative_eV": null, "emission_width_at_300_K_eV": null}}}}, "agreement": "This defect has no settled list of stable charges in r²SCAN+rVV10, HSE06 or DD-RSH-CAM, so the functionals aren't compared on those, or on whether it has donor or acceptor levels. The one level that can be compared is (−1/−2): r²SCAN+rVV10, HSE06 and DD-RSH-CAM put it 69%, 62% and 57% of the way up their gaps, and differ by 12% of the gap. Levels that aren't settled in r²SCAN+rVV10, HSE06 and DD-RSH-CAM are left out of this comparison, and may differ more. These results aren't independent: the hybrids start from r²SCAN+rVV10's structures and spins, or from each other's, and try no other charge, and r²SCAN+rVV10 takes HSE06's band edges. At a charge of 0 their spins differ, with a net moment of 0 μB in r²SCAN+rVV10, 2 μB in HSE06 and 0 μB in DD-RSH-CAM.", "explaining_quantities": {"about": "These are for the first supercell, and the charges that came out stable, except those whose energy is only an estimate. Each functional relaxes from the last one's structure, and stops once it's predicted to gain under 8 meV more (16 in r²SCAN, after its first step), so distances may be a few hundredths of an Å off its own minimum, or still the last one's. One k-point can split bonds that should be equal, by as much as 6% for a soft centre in a narrow gap, and so a splitting of that size doesn't show a real distortion. A guest's move off its site may be false too. Orbitals are Kohn–Sham ones at the supercell's one k-point, which misses the band edges, and count from that functional's own valence-band top with no correction for the cell's charge, so they aren't transition levels. The nearest atoms needn't all be bonded.", "host_band_edges_on_r²SCAN+rVV10's_structure_with_the_mean_potentials_aligned": {"r²SCAN+rVV10": {"valence_band_top_eV": 0.0, "conduction_band_bottom_eV": 0.74}, "HSE06": {"valence_band_top_eV": -0.17, "conduction_band_bottom_eV": 0.87}}, "host_static_permittivity_in_r²SCAN_principal_values": [13.6, 13.6, 13.6], "r²SCAN+rVV10": {"moments_and_shares": "within VASP's atomic spheres", "nearest_atoms_of_the_replaced_atom_Å": {"As": [2.48, 2.48, 2.48, 2.48]}, "by_charge": {"0": {"is_settled": false, "nearest_atoms_Å": {"As": [2.52, 2.53, 2.56, 2.56]}, "guest_off_its_site_Å": 0.07, "largest_move_of_a_host_atom_Å": 0.18, "the_cell's_moment_μB": 0, "highest_filled_orbital": {"eV": -0.19, "percent_on_the_guest": 13}, "lowest_empty_orbital": {"eV": 0.0, "percent_on_the_guest": 20}}, "-1": {"is_settled": false, "nearest_atoms_Å": {"As": [2.54, 2.55, 2.55, 2.55]}, "guest_off_its_site_Å": 0.01, "largest_move_of_a_host_atom_Å": 0.11, "the_cell's_moment_μB": 1, "moment_on_the_guest_μB": 0.12, "highest_filled_orbital": {"eV": -0.03, "percent_on_the_guest": 18}, "lowest_empty_orbital": {"eV": 0.17, "percent_on_the_guest": 22}}, "-2": {"is_settled": false, "nearest_atoms_Å": {"As": [2.54, 2.54, 2.55, 2.55]}, "guest_off_its_site_Å": 0.02, "largest_move_of_a_host_atom_Å": 0.08, "the_cell's_moment_μB": 0, "highest_filled_orbital": {"eV": 0.1, "percent_on_the_guest": 23}, "lowest_empty_orbital": {"eV": 2.14, "percent_on_the_guest": 0}}}}, "HSE06": {"moments_and_shares": "Hirshfeld's and Voronoi's, in our DFT code", "nearest_atoms_of_the_replaced_atom_Å": {"As": [2.48, 2.48, 2.48, 2.48]}, "by_charge": {"0": {"is_settled": false, "nearest_atoms_Å": {"As": [2.53, 2.54, 2.6, 2.61]}, "guest_off_its_site_Å": 0.08, "largest_move_of_a_host_atom_Å": 0.14, "the_cell's_moment_μB": 2, "moment_on_the_guest_μB": 0.26, "highest_filled_orbital": {"eV": -0.21, "percent_on_the_guest": 10}, "lowest_empty_orbital": {"eV": 0.32, "percent_on_the_guest": 13}}, "-1": {"is_settled": false, "nearest_atoms_Å": {"As": [2.55, 2.56, 2.56, 2.56]}, "guest_off_its_site_Å": 0.01, "largest_move_of_a_host_atom_Å": 0.12, "the_cell's_moment_μB": 1, "moment_on_the_guest_μB": 0.15, "highest_filled_orbital": {"eV": -0.08, "percent_on_the_guest": 11}, "lowest_empty_orbital": {"eV": 0.42, "percent_on_the_guest": 15}}, "-2": {"is_settled": false, "nearest_atoms_Å": {"As": [2.55, 2.56, 2.56, 2.57]}, "guest_off_its_site_Å": 0.01, "largest_move_of_a_host_atom_Å": 0.09, "the_cell's_moment_μB": 0, "highest_filled_orbital": {"eV": 0.02, "percent_on_the_guest": 13}, "lowest_empty_orbital": {"eV": 2.5, "percent_on_the_guest": 0}}}}, "DD-RSH-CAM": {"moments_and_shares": "Hirshfeld's and Voronoi's, in our DFT code", "nearest_atoms_of_the_replaced_atom_Å": {"As": [2.48, 2.48, 2.48, 2.48]}, "by_charge": {"+1": {"is_settled": false, "nearest_atoms_Å": {"As": [2.58, 2.59, 2.59, 2.59]}, "guest_off_its_site_Å": 0.01, "largest_move_of_a_host_atom_Å": 0.12, "the_cell's_moment_μB": 3, "moment_on_the_guest_μB": 0.33, "highest_filled_orbital": {"eV": -0.43, "percent_on_the_guest": 4}, "lowest_empty_orbital": {"eV": 0.24, "percent_on_the_guest": 10}}, "0": {"is_settled": false, "nearest_atoms_Å": {"As": [2.54, 2.55, 2.58, 2.58]}, "guest_off_its_site_Å": 0.07, "largest_move_of_a_host_atom_Å": 0.2, "the_cell's_moment_μB": 0, "highest_filled_orbital": {"eV": -0.24, "percent_on_the_guest": 7}, "lowest_empty_orbital": {"eV": 0.32, "percent_on_the_guest": 12}}, "-1": {"is_settled": false, "nearest_atoms_Å": {"As": [2.56, 2.57, 2.57, 2.57]}, "guest_off_its_site_Å": 0.01, "largest_move_of_a_host_atom_Å": 0.12, "the_cell's_moment_μB": 1, "moment_on_the_guest_μB": 0.14, "highest_filled_orbital": {"eV": -0.08, "percent_on_the_guest": 10}, "lowest_empty_orbital": {"eV": 0.48, "percent_on_the_guest": 13}}, "-2": {"is_settled": false, "nearest_atoms_Å": {"As": [2.56, 2.56, 2.57, 2.57]}, "guest_off_its_site_Å": 0.01, "largest_move_of_a_host_atom_Å": 0.09, "the_cell's_moment_μB": 0, "highest_filled_orbital": {"eV": 0.0, "percent_on_the_guest": 11}, "lowest_empty_orbital": {"eV": 2.54, "percent_on_the_guest": 0}}}}}, "structure": {"host": {"relaxed_in": "r²SCAN+rVV10", "relaxed_by": "our DFT code", "cell": {"a": 5.973}, "sites": [["In", "3c", 0, 0.5, 0.5], ["Al", "1a", 0, 0, 0], ["As", "4e", 0.2392, 0.2392, 0.2392]], "starting_structure": "an ordered model of a disordered alloy, made by putting other elements into a structure from the Materials Project or the Crystallography Open Database and relaxing it with the learned potential PET-OMat"}, "defect_in_r²SCAN+rVV10": {"supercell_vectors_Å": [[-5.973, -5.973, 5.973], [-5.973, 5.973, 5.973], [-5.973, 0.0, -11.945]], "the_16_nearest_atoms_from_the_guest_by_charge_Å": {"0, not settled": [["As", 1.53, -1.29, -1.54], ["As", -1.54, -1.29, 1.54], ["As", -1.51, 1.4, -1.52], ["As", 1.51, 1.4, 1.52], ["In", -2.98, -2.85, 0.0], ["In", 2.99, -2.85, -0.01], ["In", 0.01, -2.85, 2.98], ["In", 0.0, -2.85, -2.99], ["In", 2.97, 2.97, 0.0], ["In", -2.97, 2.98, -0.02], ["In", 0.03, 2.98, 2.98], ["In", -0.02, 2.98, -2.98], ["In", 3.07, 0.06, 3.08], ["In", -3.07, 0.07, -3.08], ["In", -3.11, 0.06, 3.08], ["In", 3.11, 0.04, -3.08]], "-1, not settled": [["As", 1.5, -1.41, -1.5], ["As", -1.5, -1.41, 1.5], ["As", 1.5, 1.41, 1.51], ["As", -1.5, 1.41, -1.51], ["In", 2.98, 2.95, 0.02], ["In", -2.98, 2.95, -0.04], ["In", -2.98, -2.95, 0.03], ["In", -0.03, 2.95, -2.99], ["In", -0.02, -2.96, 2.99], ["In", 0.04, 2.96, 2.98], ["In", 2.99, -2.95, -0.04], ["In", 0.04, -2.95, -3.0], ["In", -3.05, -0.04, 3.03], ["In", 3.04, 0.03, 3.04], ["In", -3.03, 0.03, -3.05], ["In", 3.06, -0.05, -3.03]], "-2, not settled": [["As", -1.47, -1.48, 1.45], ["As", 1.45, -1.47, -1.47], ["As", 1.46, 1.48, 1.46], ["As", -1.46, 1.48, -1.49], ["In", -2.99, -0.07, 2.96], ["In", 2.98, 0.06, 2.98], ["In", 2.99, -0.07, -2.99], ["In", -2.98, 3.0, -0.07], ["In", 0.04, 3.01, 2.97], ["In", 2.98, 3.0, 0.04], ["In", -2.98, 0.06, -3.01], ["In", -0.08, -3.01, 2.99], ["In", 2.99, -3.01, -0.09], ["In", -0.05, 3.01, -3.0], ["In", -3.0, -3.01, 0.05], ["In", 0.07, -3.01, -3.02]]}}}, "notes": {"on all the methods": ["Charges from +2 to −4 were calculated, in a supercell of 48 atoms whose images lie 10.3 Å apart. There, at one mean-value k-point, away from Γ, VASP relaxed 46 defect structures with PBEsol, and then, with r²SCAN+rVV10, the best at each charge that the defect held. A relaxation stops, often at its first step in the second functional, once it is predicted to gain under 4 meV more in the first or 8 meV in the second (16 after its first step), and that gain is counted. One that runs out of steps may have up to 50 meV left. The size correction (after Kumagai and Oba) uses a static permittivity of 13.6. Of the structures in PBEsol, 24 began from random distortions, at charges of +1, 0, −1 and −2. Where PBEsol left other forms near the best there, the lowest few were relaxed in r²SCAN+rVV10 too. That stage found no clearly lower state that is counted.", "Only the nearest neighbours are listed, so longer bonds may be left out.", "Every value leaves out spin–orbit coupling, which in r²SCAN+rVV10 narrows the host's gap by 0.10 eV (14%).", "The host was relaxed with its symmetry kept. On a coarser k-mesh that both codes took, VASP's gap with the supercell's PAW files differs from our DFT code's in HSE06 by −0.013 eV (−1.3%), and in DD-RSH-CAM by −0.074 eV (−6.4%). The conduction-band bottom is set by our DFT code's gap, so depths below it from VASP's cells would change by as much against VASP's own.", "DD-RSH-CAM's share of exact exchange comes from the electronic permittivity in r²SCAN, and wasn't made self-consistent. Fitted to the screening in the random-phase approximation on r²SCAN's bands, its inverse range is 1.17 Å⁻¹.", "The search can still miss a lower structure. In 91 settled defects of a random sample, twelve further random starting structures at each charge that they held lowered the least energy at some Fermi level by over 0.1 eV in 11, in r²SCAN's first supercell. The median of those falls was 0.4 eV (17% of the gap), and the largest 1.9 eV. Counting unstable charges too, 27 of 424 states fell by over 0.1 eV. This record's values include no such further random structures.", "To scale any error here, 0.1 eV is 9.6% of this crystal's gap in HSE06. The tests and other runs of ours that the methods' notes cite mostly used earlier builds of the programs."], "on r²SCAN+rVV10": ["Aligned by the mean electrostatic potential, HSE06's valence-band top lies 0.17 eV below r²SCAN+rVV10's, and its conduction-band bottom 0.13 eV above r²SCAN+rVV10's, whose gap is 0.74 eV with the supercell's settings. Unless it is said below, a deep level stays put while those edges move, so its depth changes by that edge's shift.", "With r²SCAN+rVV10, VASP also relaxed the states that are stable or nearly so in a larger supercell, of 96 atoms whose images lie 14.6 Å apart, and corrected them likewise. That changed their energies by −0.30 eV at +1, −0.10 eV at −1 and +0.04 eV at −2. In that cell they and the perfect crystal were last relaxed with four k-points in place of one, which by itself changed their energies by up to 0.04 eV, except that a state with a trapped or a widely spread carrier kept one, and takes that change from a state without it. One more state was run in that cell, but at a charge of 0, a carrier that was held in the first cell didn't stay localised there by our test, which can be too strict, so its energy is less sure. The results include those changes, while the structures and the relaxation that follows a capture are the first cell's. Any other charge takes the change of the nearest one that was repeated. Counting from the valence-band top, the first cell alone gave (0/−1) at 0.23 eV; (−1/−2) at 0.58 eV. Not all of that is settled. A still larger cell might move (0/−1) and (−1/−2) by up to as much again, either way.", "It isn't known whether the defect can turn positive.", "At a charge of −2, it has 4 As at 2.54 Å, where Al had 4 As at 2.47 Å. At a charge of −1, with one unpaired electron and 65% of the atoms' spin on one Ag and four As, it has 4 As at 2.55 Å, where Al had 4 As at 2.47 Å. At a charge of 0, it has 4 As at 2.52 to 2.56 Å, where Al had 4 As at 2.47 Å.", "These energies put the crystal 8 meV per atom above its competing phases of other formulas, which is within the functional's error, so it is taken as level with them, which narrows the chemical potentials' range or fixes them.", "The following capture's numbers are only for information, and aren't settled, since the energy of one of its two charges isn't. At a charge of 0 the defect can capture an electron from the conduction-band bottom, which frees 0.70 eV. The atoms then move, by 2.9 amu^½ Å in mass-weighted distance, and give 0.10 eV to phonons, so the emission peaks at 0.60 eV. Of that relaxation, 0.03 eV is the correction for the cell's size, mostly for the ions' polarisation beyond it. The motion and its forces are only those within the cell. They relax too little within the cell for the phonons' energy to be told from noise, but by a classical estimate the band is 0.17 eV wide at half its height at 300 K. As it came, that energy is 18 meV, for a Huang–Rhys factor of 5.6, which is only for information. The two states' parabolas cross 0.88 eV up, which is the classical barrier to capture without light. Any error in HSE06's gap passes into these energies.", "Where Ag has a partly filled d or f shell, its levels are less sure, since r²SCAN misplaces such a shell. The spin isn't settled, since in the first supercell, with two unpaired electrons the charge of 0 lies only about 0.15 eV higher than with none.", "At a charge of 0 the larger supercell gave no usable energy for its lowest state, so that charge's energy and levels aren't settled. That charge may be the lowest in mid-gap, so the energy there isn't settled.", "These numbers aren't settled, and are only for information. The charges that came out stable are 0, −1 and −2. With the Fermi level at the valence-band top, the formation energy came out at 1.80 eV at a charge of 0. Counted from the valence-band top, the runs put the level (0/−1) at 0.34 eV. In mid-gap the formation energy came out at 1.61 eV.", "At a charge of +2 and +1, where it isn't stable, the last carriers may be the band's own, which only so small a cell holds near the defect.", "The chemical potentials rest on energies at 0 K in r²SCAN+rVV10, by our DFT code, of the elements, the host and any competing phases, each relaxed within its symmetry and searched for lower magnetic states in small cells. Those phases were picked from lists of known and predicted crystals by earlier calculations and learned potentials' estimates, so one may have been missed. Unmeasured cells that seem to be only the host with a little of the guest weren't counted."], "on HSE06": ["Our DFT code then relaxed the perfect cell and seven of the defect's structures in HSE06, on the same lattice but without dispersion forces. The perfect cell's atoms hardly moved. The valence-band top and the gap of 1.04 eV are HSE06's by our DFT code for the crystal's own cell, whose atoms were relaxed likewise, but on a k-mesh and with its symmetry kept. That hardly changed the gap.", "The study in r²SCAN has these doubts. At a charge of 0 the larger supercell gave no usable energy for its lowest state, so that charge's energy and levels aren't settled. That charge may be the lowest in mid-gap, so the energy there isn't settled. The hybrid started only from its structures, so a level beside a charge of 0 isn't settled here either.", "At each structure's end our DFT code searched for a lower electronic state, with the net spin free. The atoms were held in that search, so it can miss a state that is lower only once they have moved. For the states that count it found none more than 0.03 eV lower.", "With r²SCAN+rVV10, VASP also relaxed the states that are stable or nearly so in a larger supercell, of 96 atoms whose images lie 14.6 Å apart, and corrected them likewise. That changed their energies by −0.30 eV at +1, −0.10 eV at −1 and +0.04 eV at −2. In that cell they and the perfect crystal were last relaxed with four k-points in place of one, which by itself changed their energies by up to 0.04 eV, except that a state with a trapped or a widely spread carrier kept one, and takes that change from a state without it. One more state was run in that cell, but at a charge of 0, a carrier that was held in the first cell didn't stay localised there by our test, which can be too strict, so its energy is less sure. HSE06 wasn't run in that cell, and its energies at those charges are given the same changes. A still larger cell might move a level by up to as much again, either way. Any other charge takes the change of the nearest one that was repeated.", "As the Fermi level rises through the gap, the defect's charge seems to go from 0 to −1, then −2. (0/−1) isn't settled, and came out 0.31 eV above the valence-band top and 0.73 eV below the conduction-band bottom. (−1/−2) lies 0.64 eV above the valence-band top and 0.40 eV below the conduction-band bottom. No positive state was found to be stable in the gap (though the crossing (+1/0) lies only 0.03 eV inside the valence band).", "Counting from the valence-band top, the study from r²SCAN+rVV10's energies, in the same gap, has (0/−1) at 0.34 eV; (−1/−2) at 0.72 eV. Not all of that study's levels are settled.", "At a charge of −2, it has 4 As at 2.56 Å, where Al had 4 As at 2.47 Å. At a charge of −1, with one unpaired electron and 61% of the atoms' spin on four As and one Ag, it has 4 As at 2.56 Å, where Al had 4 As at 2.47 Å. At a charge of 0, with two unpaired electrons and 54% of the atoms' spin on three As and one Ag, it has 4 As at 2.53 to 2.61 Å, where Al had 4 As at 2.47 Å.", "The defect's own relaxation in HSE06 gained 0.02 eV at +2, 0.02 eV at +1, 0.01 eV at 0, 0.01 eV at −1 and 0.01 eV at −2.", "At a charge of −2 the defect can capture a hole from the valence-band top, which frees 0.64 eV. The atoms then move, by 2.8 amu^½ Å in mass-weighted distance, and give 0.11 eV to phonons. Of that relaxation, 0.02 eV is the correction for the cell's size, mostly for the ions' polarisation beyond it. The motion and its forces are only those within the cell. By the forces that set off that motion, the phonons' mean energy is 17 meV. Any error in HSE06's gap passes into these energies. This isn't the light of a transition within Ag's own d or f shells, which wasn't calculated. This hybrid's light, as it's calculated here, wasn't checked against measurement. In r²SCAN+rVV10 a larger supercell with four k-points makes the relaxation energy 55% lower. With those four the defect's level is a partly filled band, which can hide a real Jahn–Teller distortion, so that cell's value may itself be too low. Neither cell's value is known to be right. This capture's own is the first cell's, so it and the distance, Huang–Rhys factor, barrier and emission that go with it can't be trusted. The zero-phonon line doesn't depend on it.", "Where Ag has a partly filled d or f shell, its levels are less sure, since its starting structures and spins come from semilocal functionals, and a hybrid too can misplace such a shell.", "The search can miss holes that are trapped on separate anions, and the hybrid was given a further start for them only where its notes say so, on one choice of atoms. So a state with several holes may lie lower than any here, by some tenths of an eV or more, which would move or add levels on the valence band's side."], "on DD-RSH-CAM": ["Our DFT code then relaxed the perfect cell and seven of the defect's structures in DD-RSH-CAM, on the same lattice but without dispersion forces. The perfect cell's atoms hardly moved. The valence-band top and the gap of 1.15 eV are DD-RSH-CAM's by our DFT code for the crystal's own cell, whose atoms were relaxed likewise, but on a k-mesh and with its symmetry kept. That hardly changed the gap. DD-RSH-CAM's share of exact exchange falls from 100% at short range to 9% at long range, which is the inverse of the crystal's electronic permittivity, and is half way between at 0.4 Å.", "The study in r²SCAN has these doubts. At a charge of 0 the larger supercell gave no usable energy for its lowest state, so that charge's energy and levels aren't settled. That charge may be the lowest in mid-gap, so the energy there isn't settled. The hybrid started only from its structures, so a level beside a charge of 0 isn't settled here either.", "A carrier is widely spread in the hybrid. In so small a cell such a hole's exchange with itself and the size correction tend to make its level too deep, and it may really be shallow. The levels beside a charge of +1 aren't settled.", "A charge of +1 isn't counted, since its last carriers are probably the band's own, which only so small a cell holds near the defect.", "At each structure's end our DFT code searched for a lower electronic state, with the net spin free. The atoms were held in that search, so it can miss a state that is lower only once they have moved. For the states that count it found none more than 0.03 eV lower.", "With r²SCAN+rVV10, VASP also relaxed the states that are stable or nearly so in a larger supercell, of 96 atoms whose images lie 14.6 Å apart, and corrected them likewise. That changed their energies by −0.30 eV at +1, −0.10 eV at −1 and +0.04 eV at −2. In that cell they and the perfect crystal were last relaxed with four k-points in place of one, which by itself changed their energies by up to 0.04 eV, except that a state with a trapped or a widely spread carrier kept one, and takes that change from a state without it. One more state was run in that cell, but at a charge of 0, a carrier that was held in the first cell didn't stay localised there by our test, which can be too strict, so its energy is less sure. DD-RSH-CAM wasn't run in that cell, and its energies at those charges are given the same changes. A still larger cell might move a level by up to as much again, either way. Any other charge takes the change of the nearest one that was repeated.", "As the Fermi level rises through the gap, the defect's charge seems to go from +1 to 0, then −1, then −2. (+1/0) isn't settled, and came out 0.10 eV above the valence-band top and 1.06 eV below the conduction-band bottom. (0/−1) isn't settled, and came out 0.28 eV above the valence-band top and 0.87 eV below the conduction-band bottom. (−1/−2) lies 0.66 eV above the valence-band top and 0.49 eV below the conduction-band bottom.", "Counting from the valence-band top, the study from r²SCAN+rVV10's energies, in HSE06's gap of 1.0 eV, has (0/−1) at 0.34 eV; (−1/−2) at 0.72 eV. That puts (0/−1) 0.70 eV and (−1/−2) 0.32 eV below HSE06's conduction-band bottom. Not all of that study's levels are settled.", "At a charge of −2, it has 4 As at 2.56 Å, where Al had 4 As at 2.47 Å. At a charge of −1, with one unpaired electron and 61% of the atoms' spin on four As and one Ag, it has 4 As at 2.57 Å, where Al had 4 As at 2.47 Å. At a charge of 0, it has 4 As at 2.54 to 2.58 Å, where Al had 4 As at 2.47 Å. At a charge of +1, with three unpaired electrons and 58% of the atoms' spin on four As and one Ag, it has 4 As at 2.59 Å, where Al had 4 As at 2.47 Å.", "The defect's own relaxation in DD-RSH-CAM gained 0.03 eV at +2, 0.03 eV at +1, 0.01 eV at 0, 0.01 eV at −1 and 0.01 eV at −2. At a charge of +1 a carrier has a wide orbital, which in so small a cell gains up to 0.16 eV too much by exchange with itself, so it may be bound that much less.", "At a charge of −2 the defect can capture a hole from the valence-band top, which frees 0.66 eV. The atoms then move, by 2.7 amu^½ Å in mass-weighted distance, and give 0.11 eV to phonons. Of that relaxation, 0.03 eV is the correction for the cell's size, mostly for the ions' polarisation beyond it. The motion and its forces are only those within the cell. By the forces that set off that motion, the phonons' mean energy is 16 meV. Any error in DD-RSH-CAM's gap passes into these energies. This isn't the light of a transition within Ag's own d or f shells, which wasn't calculated. This hybrid's light, as it's calculated here, wasn't checked against measurement. In r²SCAN+rVV10 a larger supercell with four k-points makes the relaxation energy 55% lower. With those four the defect's level is a partly filled band, which can hide a real Jahn–Teller distortion, so that cell's value may itself be too low. Neither cell's value is known to be right. This capture's own is the first cell's, so it and the distance, Huang–Rhys factor, barrier and emission that go with it can't be trusted. The zero-phonon line doesn't depend on it.", "Where Ag has a partly filled d or f shell, its levels are less sure, since its starting structures and spins come from semilocal functionals, and a hybrid too can misplace such a shell.", "These further numbers aren't settled. Another state at a charge of 0 isn't counted, since a carrier has a wide orbital, which in so small a cell gains too much by exchange with itself. If it is counted, then by DD-RSH-CAM's own states, at +2, +1, 0, −1 and −2, (+1/0) lies 0.03 eV above the valence-band top, and (0/−1) lies 0.35 eV above the valence-band top. The energy of so spread a hole depends on the cell. At its one k-point, the perfect crystal's highest filled level lies 0.50 eV below the valence-band top, and the hole gains up to 0.16 eV by exchange with itself.", "The search can miss holes that are trapped on separate anions, and the hybrid was given a further start for them only where its notes say so, on one choice of atoms. So a state with several holes may lie lower than any here, by some tenths of an eV or more, which would move or add levels on the valence band's side."]}, "run_times": ["HSE06 single point, with a search for lower states, in our DFT code, 2 runs (48 atoms): 197 to 841 s each on 8 vCPUs (AMD EPYC, Intel Xeon).", "HSE06 relaxation, with a search for lower states, in our DFT code, 9 runs (48 atoms): 168 to 2,967 s each on 8 vCPUs (AMD EPYC, Intel Xeon).", "HSE06 band edges of the host in our DFT code, 2 runs (8 atoms): 11 to 29 s each on 16 vCPUs (AMD EPYC, Intel Xeon).", "HSE06 relaxation of the host's own cell in our DFT code (8 atoms): 22 s on 8 vCPUs (Intel Xeon).", "DD-RSH-CAM single point, with a search for lower states, in our DFT code, 2 runs (48 atoms): 288 to 985 s each on 8 vCPUs (Intel Xeon).", "DD-RSH-CAM relaxation, with a search for lower states, in our DFT code, 9 runs (48 atoms): 293 to 3,267 s each on 8 vCPUs (AMD EPYC, Intel Xeon).", "DD-RSH-CAM band edges of the host in our DFT code, 2 runs (8 atoms): 16 to 19 s each on 16 vCPUs (AMD EPYC, Intel Xeon).", "DD-RSH-CAM relaxation of the host's own cell in our DFT code (8 atoms): 57 s on 8 vCPUs (Intel Xeon).", "HSE06 single point of a reference in our DFT code, 2 runs (1 atoms): 9 s each on 8 vCPUs (AMD EPYC).", "r²SCAN+rVV10 single point, with a search for lower states, in our DFT code, 4 runs (48 atoms): 60 to 174 s each on 8 vCPUs (AMD EPYC, Intel Xeon).", "r²SCAN+rVV10 single point of a reference in our DFT code, 2 runs (1 atoms): 4 s each on 8 vCPUs (AMD EPYC).", "G₀W₀ of the host in our DFT code (8 atoms): 12 s on 16 vCPUs (AMD EPYC).", "G₀W₀ of a doped supercell in our DFT code (48 atoms): 195 s on 16 vCPUs (AMD EPYC)."]}